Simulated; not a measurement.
{"material": "Cd(0001) on TaSi₂(10−11) (C40 structure)", "family": "metal films on silicides and a germanide", "design": {"metal": "Cd(0001)", "substrate": "TaSi2(10-11)"}, "interface": "Cd(0001) on TaSi₂(10−11) (C40 structure)", "metal_structure": "hcp", "model": "A clean film on a clean face, at 0 K. It is strained to a common cell with at least six of its atoms to a layer, and never to a smaller one or a multiple of that, even where the two lattices match, so it usually meets the face at many different sites. The work of adhesion is the work to part them, or twice the metal's surface energy if that is less. The contact angle follows from it by the Young–Dupré equation.", "method": "r²SCAN+rVV10 with PAW at 450 eV, in the DFT code. The learned potential PET-MAD searched for the face's reconstruction and the film's placing, and DFT relaxed the lowest that it found, with the ceramic's lower half held and the film's outer layers rigid. There is no dipole correction. Each material's crystal and surface energy, and an insulator's band edges, were calculated once beforehand, and aren't among this design's timed runs.", "check_against_measurements": {"summary": "No measurement of wetting was found for these crystals, so the values are unchecked. On insulating oxides and halides, the same method's changes were 0.73 J/m² off, against 0.84 for predicting none.", "properties": {}}, "work_of_adhesion_J_per_m2": 0.92, "work_to_part_J_per_m2": 1.54, "work_to_part_before_sides_relax_J_per_m2": 1.89, "work_to_part_by_PET_MAD_J_per_m2": 1.3, "given_back_as_sides_relax_J_per_m2": {"film": 0.3, "ceramic": 0.05}, "contact_angle_degrees": 0, "metal_surface_energy_J_per_m2": 0.46, "ceramic_surface_energy_mean_of_both_faces_J_per_m2": 2.44, "first_layer_above_highest_ceramic_atom_angstrom": 1.95, "first_layer_to_nearest_ceramic_atom": {"Cd–Si": {"least_angstrom": 2.63, "mean_angstrom": 2.95, "film_atoms": 15, "film_atoms_near_the_least": 10, "near_means_within_angstrom": 0.35}, "Cd–Ta": {"least_angstrom": 2.96, "mean_angstrom": 3.26, "film_atoms": 15, "film_atoms_near_the_least": 11, "near_means_within_angstrom": 0.35}}, "in_the_top_angstrom_of_a_cell_of_the_bare_face": "2 Si and 1 Ta", "area_angstrom2": 110.8, "film_principal_strains": [0.0044, -0.0367], "angle_as_laid_between_film_shortest_in_plane_bond_and_face_shortest_repeat_degrees": 0.0, "k_mesh": [3, 3, 1], "crystals": ["TaSi₂ is indexed in P6422, with a = 4.767 Å, c = 6.556 Å, as DFT relaxed it. It started from the Crystallography Open Database's entry 1532207, which PET-MAD relaxed first."], "structure_relaxed_by_PET_MAD": {"cell_angstrom": [[-5.302, -9.112, 0.0], [9.507, -4.556, 0.0], [0.0, 0.0, 31.618]], "elements": ["Si", "Si", "Si", "Si", "Si", "Si", "Si", "Si", "Si", "Si", "Si", "Si", "Ta", "Ta", "Ta", "Ta", "Ta", "Ta", "Ta", "Ta", "Ta", "Si", "Si", "Si", "Si", "Si", "Si", "Si", "Si", "Si", "Si", "Si", "Si", "Si", "Si", "Si", "Si", "Si", "Si", "Ta", "Ta", "Ta", "Ta", "Ta", "Ta", "Ta", "Ta", "Ta", "Si", "Si", "Si", "Si", "Si", "Si", "Si", "Si", "Si", "Si", "Si", "Si", "Si", "Si", "Si", "Si", "Si", "Si", "Ta", "Ta", "Ta", "Ta", "Ta", "Ta", "Ta", "Ta", "Ta", "Si", "Si", "Si", "Si", "Si", "Si", "Cd", "Cd", "Cd", "Cd", "Cd", "Cd", "Cd", "Cd", "Cd", "Cd", "Cd", "Cd", "Cd", "Cd", "Cd", "Cd", "Cd", "Cd", "Cd", "Cd", "Cd", "Cd", "Cd", "Cd", "Cd", "Cd", "Cd", "Cd", "Cd", "Cd", "Cd", "Cd", "Cd", "Cd", "Cd", "Cd", "Cd", "Cd", "Cd", "Cd", "Cd", "Cd", "Cd", "Cd", "Cd", "Cd", "Cd", "Cd", "Cd", "Cd", "Cd", "Cd", "Cd", "Cd", "Cd", "Cd", "Cd", "Cd", "Cd", "Cd"], "positions_angstrom": [[1.643, -8.178, 5.619], [0.242, -3.622, 5.619], [3.045, -12.734, 5.619], [-0.292, -9.521, 5.5], [-1.694, -4.965, 5.5], [6.411, -4.965, 5.5], [-3.627, -8.515, 6.242], [4.478, -8.515, 6.242], [3.077, -3.959, 6.242], [-1.061, -6.675, 6.922], [7.044, -6.675, 6.922], [0.34, -11.23, 6.922], [1.32, -5.803, 6.799], [-0.082, -1.247, 6.799], [2.721, -10.358, 6.799], [5.961, -10.603, 7.307], [4.559, -6.047, 7.307], [-2.145, -10.603, 7.307], [0.306, -8.611, 8.021], [-1.096, -4.055, 8.021], [7.01, -4.055, 8.021], [4.19, -12.428, 7.916], [2.788, -7.872, 7.916], [1.387, -3.316, 7.916], [-2.238, -8.169, 8.404], [5.867, -8.169, 8.404], [4.466, -3.614, 8.404], [4.122, -9.892, 9.058], [2.72, -5.336, 9.058], [1.318, -0.78, 9.058], [0.293, -6.053, 9.158], [8.398, -6.053, 9.158], [1.695, -10.609, 9.158], [-2.153, -5.642, 9.733], [5.953, -5.642, 9.733], [-0.751, -10.197, 9.733], [1.706, -8.262, 10.234], [0.304, -3.706, 10.234], [3.107, -12.818, 10.234], [-3.931, -7.443, 10.262], [4.174, -7.443, 10.262], [2.772, -2.887, 10.262], [-0.769, -7.718, 10.852], [7.333, -7.72, 10.862], [5.93, -3.162, 10.847], [1.683, -5.713, 11.455], [0.286, -1.16, 11.453], [3.091, -10.27, 11.45], [5.583, -9.549, 11.455], [4.175, -4.997, 11.463], [-2.524, -9.552, 11.462], [-0.805, -5.223, 11.98], [7.296, -5.23, 11.966], [0.598, -9.774, 11.969], [-2.58, -6.953, 12.53], [5.501, -6.958, 12.546], [4.115, -2.391, 12.546], [4.497, -12.272, 12.594], [3.089, -7.697, 12.6], [1.702, -3.152, 12.622], [0.645, -7.284, 13.3], [-0.732, -2.731, 13.294], [2.031, -11.844, 13.258], [4.542, -9.882, 13.823], [3.122, -5.328, 13.874], [-3.589, -9.864, 13.856], [-1.193, -9.045, 13.713], [-2.577, -4.497, 13.726], [5.512, -4.492, 13.692], [0.649, -4.784, 14.33], [8.734, -4.798, 14.306], [2.075, -9.339, 14.307], [-3.569, -7.355, 14.818], [4.487, -7.397, 14.861], [3.144, -2.794, 14.889], [-1.189, -6.493, 14.857], [6.877, -6.5, 14.804], [0.231, -11.044, 14.807], [1.975, -6.915, 15.416], [0.63, -2.331, 15.406], [3.402, -11.511, 15.281], [0.97, -9.376, 17.031], [1.849, -12.187, 17.702], [4.727, -12.779, 17.444], [7.515, -13.688, 16.651], [-0.268, -14.023, 16.617], [2.887, -14.922, 17.214], [5.625, -15.516, 18.111], [-1.023, -11.598, 17.887], [-2.012, -16.172, 17.96], [0.774, -16.869, 17.461], [3.325, -17.89, 16.824], [-3.217, -13.658, 17.11], [-1.28, -18.825, 17.086], [1.504, -19.926, 17.634], [4.391, -20.421, 17.851], [-0.429, -9.169, 19.749], [0.508, -11.865, 20.657], [3.339, -12.524, 20.476], [6.214, -13.159, 20.216], [-1.601, -14.011, 20.181], [1.245, -14.609, 19.726], [4.072, -15.304, 20.689], [7.109, -15.861, 20.729], [-3.661, -16.188, 20.676], [-0.697, -16.732, 20.675], [2.131, -17.401, 20.193], [4.99, -17.999, 19.894], [2.512, -9.744, 19.828], [5.34, -10.39, 20.311], [2.951, -20.149, 20.622], [1.321, -8.689, 23.332], [2.162, -11.422, 23.332], [5.05, -12.03, 23.332], [7.939, -12.637, 23.332], [0.114, -13.548, 23.332], [3.003, -14.156, 23.332], [5.891, -14.763, 23.332], [-0.727, -10.815, 23.332], [-1.934, -15.674, 23.332], [0.955, -16.282, 23.332], [3.844, -16.889, 23.332], [-2.775, -12.941, 23.332], [-1.093, -18.408, 23.332], [1.796, -19.015, 23.332], [4.684, -19.623, 23.332], [-0.325, -9.195, 26.118], [0.516, -11.928, 26.118], [3.405, -12.536, 26.118], [6.294, -13.143, 26.118], [-1.531, -14.054, 26.118], [1.357, -14.662, 26.118], [4.246, -15.269, 26.118], [7.134, -15.877, 26.118], [-3.579, -16.18, 26.118], [-0.69, -16.788, 26.118], [2.198, -17.395, 26.118], [5.087, -18.003, 26.118], [2.564, -9.802, 26.118], [5.453, -10.41, 26.118], [3.039, -20.129, 26.118]]}, "structure_relaxed_by_DFT": {"cell_angstrom": [[-5.302, -9.112, 0.0], [9.507, -4.556, 0.0], [0.0, 0.0, 31.618]], "elements": ["Si", "Si", "Si", "Si", "Si", "Si", "Si", "Si", "Si", "Si", "Si", "Si", "Ta", "Ta", "Ta", "Ta", "Ta", "Ta", "Ta", "Ta", "Ta", "Si", "Si", "Si", "Si", "Si", "Si", "Si", "Si", "Si", "Si", "Si", "Si", "Si", "Si", "Si", "Si", "Si", "Si", "Ta", "Ta", "Ta", "Ta", "Ta", "Ta", "Ta", "Ta", "Ta", "Si", "Si", "Si", "Si", "Si", "Si", "Si", "Si", "Si", "Si", "Si", "Si", "Si", "Si", "Si", "Si", "Si", "Si", "Ta", "Ta", "Ta", "Ta", "Ta", "Ta", "Ta", "Ta", "Ta", "Si", "Si", "Si", "Si", "Si", "Si", "Cd", "Cd", "Cd", "Cd", "Cd", "Cd", "Cd", "Cd", "Cd", "Cd", "Cd", "Cd", "Cd", "Cd", "Cd", "Cd", "Cd", "Cd", "Cd", "Cd", "Cd", "Cd", "Cd", "Cd", "Cd", "Cd", "Cd", "Cd", "Cd", "Cd", "Cd", "Cd", "Cd", "Cd", "Cd", "Cd", "Cd", "Cd", "Cd", "Cd", "Cd", "Cd", "Cd", "Cd", "Cd", "Cd", "Cd", "Cd", "Cd", "Cd", "Cd", "Cd", "Cd", "Cd", "Cd", "Cd", "Cd", "Cd", "Cd", "Cd"], "positions_angstrom": [[1.643, -8.178, 5.619], [0.242, -3.622, 5.619], [3.045, -12.734, 5.619], [-0.292, -9.521, 5.5], [-1.694, -4.965, 5.5], [6.411, -4.965, 5.5], [-3.627, -8.515, 6.242], [4.478, -8.515, 6.242], [3.077, -3.959, 6.242], [-1.061, -6.675, 6.922], [7.044, -6.675, 6.922], [0.34, -11.23, 6.922], [1.32, -5.803, 6.799], [-0.082, -1.247, 6.799], [2.721, -10.358, 6.799], [5.961, -10.603, 7.307], [4.559, -6.047, 7.307], [-2.145, -10.603, 7.307], [0.306, -8.611, 8.021], [-1.096, -4.055, 8.021], [7.01, -4.055, 8.021], [4.19, -12.428, 7.916], [2.788, -7.872, 7.916], [1.387, -3.316, 7.916], [-2.238, -8.169, 8.404], [5.867, -8.169, 8.404], [4.466, -3.614, 8.404], [4.122, -9.892, 9.058], [2.72, -5.336, 9.058], [1.318, -0.78, 9.058], [0.293, -6.053, 9.158], [8.398, -6.053, 9.158], [1.695, -10.609, 9.158], [-2.153, -5.642, 9.733], [5.953, -5.642, 9.733], [-0.751, -10.197, 9.733], [1.706, -8.262, 10.234], [0.304, -3.706, 10.234], [3.107, -12.818, 10.234], [-3.931, -7.443, 10.262], [4.174, -7.443, 10.262], [2.772, -2.887, 10.262], [-0.76, -7.712, 10.864], [7.34, -7.715, 10.868], [5.931, -3.159, 10.854], [1.699, -5.711, 11.484], [0.296, -1.157, 11.489], [3.104, -10.258, 11.477], [5.601, -9.542, 11.484], [4.189, -4.988, 11.483], [-2.51, -9.54, 11.478], [-0.804, -5.218, 11.981], [7.291, -5.227, 11.951], [0.596, -9.778, 11.964], [-2.562, -6.925, 12.533], [5.53, -6.933, 12.55], [4.133, -2.368, 12.551], [4.523, -12.265, 12.613], [3.115, -7.698, 12.628], [1.726, -3.163, 12.656], [0.672, -7.284, 13.319], [-0.727, -2.739, 13.312], [2.049, -11.848, 13.266], [4.567, -9.893, 13.847], [3.15, -5.341, 13.9], [-3.556, -9.869, 13.868], [-1.159, -9.022, 13.719], [-2.55, -4.485, 13.746], [5.549, -4.477, 13.707], [0.667, -4.783, 14.362], [8.753, -4.788, 14.273], [2.097, -9.351, 14.3], [-3.544, -7.375, 14.829], [4.535, -7.413, 14.874], [3.191, -2.818, 14.899], [-1.176, -6.482, 14.889], [6.909, -6.49, 14.838], [0.248, -11.036, 14.827], [2.005, -6.951, 15.435], [0.647, -2.32, 15.391], [3.409, -11.534, 15.295], [1.012, -9.333, 17.063], [1.926, -12.116, 17.794], [4.825, -12.665, 17.502], [7.58, -13.601, 16.666], [-0.2, -14.037, 16.653], [2.922, -14.799, 17.205], [5.681, -15.461, 18.03], [-0.943, -11.545, 17.849], [-1.984, -16.166, 17.971], [0.844, -16.799, 17.497], [3.45, -17.749, 16.958], [-3.12, -13.642, 17.102], [-1.23, -18.769, 17.015], [1.542, -19.746, 17.634], [4.423, -20.363, 17.798], [-0.387, -9.18, 19.825], [0.519, -11.882, 20.645], [3.364, -12.534, 20.53], [6.254, -13.151, 20.276], [-1.57, -14.037, 20.367], [1.271, -14.636, 19.754], [4.122, -15.315, 20.649], [7.107, -15.871, 20.67], [-3.64, -16.229, 20.652], [-0.684, -16.775, 20.649], [2.15, -17.396, 20.392], [5.043, -18.002, 19.817], [2.569, -9.767, 19.744], [5.382, -10.417, 20.444], [3.001, -20.142, 20.577], [1.28, -8.722, 23.293], [2.121, -11.455, 23.293], [5.009, -12.063, 23.293], [7.898, -12.67, 23.293], [0.073, -13.581, 23.293], [2.962, -14.189, 23.293], [5.85, -14.796, 23.293], [-0.768, -10.848, 23.293], [-1.975, -15.707, 23.293], [0.914, -16.315, 23.293], [3.802, -16.922, 23.293], [-2.816, -12.974, 23.293], [-1.134, -18.441, 23.293], [1.755, -19.048, 23.293], [4.643, -19.656, 23.293], [-0.366, -9.228, 26.078], [0.475, -11.961, 26.078], [3.364, -12.569, 26.078], [6.252, -13.176, 26.078], [-1.572, -14.088, 26.078], [1.316, -14.695, 26.078], [4.205, -15.302, 26.078], [7.093, -15.91, 26.078], [-3.62, -16.214, 26.078], [-0.732, -16.821, 26.078], [2.157, -17.428, 26.078], [5.046, -18.036, 26.078], [2.523, -9.835, 26.078], [5.412, -10.443, 26.078], [2.998, -20.162, 26.078]]}, "work_of_adhesion_is_capped": "The calculated work to part is larger than the metal's own work of cohesion, so the work of adhesion is the latter. The work to part is the interface's, and a margin of under about 0.1 J/m² doesn't settle which would break first.", "run_times": ["search of a film's placings with PET-MAD (141 atoms): 190 s on 16 vCPUs (AMD EPYC).", "r²SCAN+rVV10 relaxation of a slab, 5 runs (60 to 141 atoms): 121 to 1,026 s each on 16 vCPUs (AMD EPYC, Intel Xeon)."]}